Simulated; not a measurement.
{"formula": "BaPd4Si2", "space_group": "P4_2/mnm", "property": "relaxed structure and formation energy", "method": {"name": "r²SCAN", "program": "dft", "known_error": "On alloys and other crystals with few anions or none in our tests, it missed measured formation enthalpies by 0.05 eV per atom and volumes by 1.5% on average. Its competing phases and elements may have used any of our builds. Put on one zero, their energies agreed within 0.13 meV per atom in nine of ten, but about one magnetic run in fifty ended in another state."}, "notes": ["A learned potential took the relaxation's first steps, and DFT finished it. No distortion of lower symmetry was looked for, except any that an order of spins or orbitals brings, so the crystal may be unstable against one.", "The hull is built from a list of measured and predicted phases of these elements, in the same method. Most of those were relaxed by a learned potential and then loosely by DFT, which in a few left the potential's cell as it was.", "In our tests the cohesive energies of 22 transition metals missed by 0.4 eV per atom on average, and a compound carries its elements' errors in proportion.", "The states at the Fermi level are averaged over about 0.1 eV.", "The formation energy is relative to bcc Ba, fcc Pd (ferromagnetic in r²SCAN, unlike the real metal; the moments lower that metal by about 10 meV per Pd atom) and diamond Si.", "Our list of phases has no other structure of this formula, so none was compared."], "values": {"formation_energy_eV_per_atom": -0.601, "energy_above_hull_meV_per_atom": 131, "cohesive_energy_eV_per_atom": 4.57, "band_gap_eV": 0.0, "states_at_fermi_level_per_eV_per_atom": 0.64, "unenhanced_sommerfeld_coefficient_mJ_per_K2_per_mol_of_atoms": 1.51, "density_g_per_cm3": 8.23, "volume_Å3_per_atom": 17.84, "magnetic_order": "none", "dimensions_of_bonding": 3, "is_polar": false, "nearest_neighbours_Å": {"Pd–Si": 2.46, "Ba–Si": 3.14}, "neighbours": {"Ba": "6 Si (2 at 3.14 and 4 at 3.24 Å), 12 Pd (8 at 3.37 and 4 at 3.66 Å) and 2 Ba at 3.73 Å", "Pd": "3 Si (2 at 2.46 and 1 at 2.70 Å), 6 Pd (4 at 2.86, 1 at 2.87 and 1 at 3.07 Å) and 2 Ba at 3.37 Å", "Si": "6 Pd (4 at 2.46 and 2 at 2.70 Å) and 3 Ba (1 at 3.14 and 2 at 3.24 Å)"}, "shortest_distances_of_other_pairs_Å": {"Si–Si": 3.73}, "lowest_mixture_of_other_formulas": [{"formula": "BaPd5Si3", "space_group": "Cmcm", "share_of_atoms": 0.643, "formation_energy_eV_per_atom": -0.736, "structure_is_from": "Alexandria"}, {"formula": "BaPd3Si", "space_group": "I4_1md", "share_of_atoms": 0.357, "formation_energy_eV_per_atom": -0.724, "structure_is_by_analogy": true}], "energy_above_that_mixture_meV_per_atom": 131}, "structure": {"cell": {"a": 8.18, "c": 3.732}, "sites": [["Ba", "2a", 0, 0, 0], ["Pd", "8i", 0.1674, 0.5848, 0], ["Si", "4f", 0.271, 0.271, 0]], "relaxed_in": "r²SCAN", "before_relaxation": {"source": "a guess, made by putting other elements into a known structure and scaling its cell", "space_group": "P4_2/mnm", "cell": {"a": 8.109, "c": 3.844}, "sites": [["Ba", "2a", 0, 0, 0], ["Pd", "8i", 0.1732, 0.5783, 0], ["Si", "4f", 0.2717, 0.2717, 0]]}}, "notes_on_the_results": {"notes": ["No lower state came from starting with parallel or opposed spins."]}, "run_times": {"relaxation_and_ground_state": ["The learned potential PET-MAD, first guess at the structure, which DFT may not use (14 atoms): 14 s on 4 vCPUs (AMD EPYC).", "r²SCAN single point, 11 runs (14 atoms): from 10 s (32 k-points, spin-polarised) to 42 s (126 k-points, spin-polarised, light settings) on 4 vCPUs (AMD EPYC), summing to 4.2 min.", "r²SCAN single point (28 atoms, 72 k-points, spin-polarised, light settings): 17 s on 16 vCPUs (AMD EPYC).", "r²SCAN relaxation, 2 runs (14 atoms, 5 steps): 11 s (160 k-points) and 15 s (350 k-points) on 16 vCPUs (AMD EPYC).", "r²SCAN single point with band energies (14 atoms, 192 k-points, bands at 99 k-points): 16 s on 16 vCPUs (AMD EPYC).", "Together these used 33 vCPU-minutes."]}}